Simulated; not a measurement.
{"material": "amorphous Hf₅₅Al₂₅Si₁₃Ti₇ oxide", "nominal_atomic_percent": {"Al": 8.7, "Hf": 19.13, "O": 65.22, "Si": 4.52, "Ti": 2.43}, "how_its_cells_were_made": "The learned potential PET-MAD-S 1.6 cooled 6 melts of about 99 atoms (starting temperature 3600 to 4300 K) at 80 to 96 K/ps, with its pressure corrected to DFT's, to 45% of their starting temperature, and then to 300 K in a few ps. VASP, in r²SCAN+rVV10 without spin, then relaxed each glass's atoms and volume at 0 K. Springs kept the hot anions from pairing. So fast a quench leaves more disorder than a real glass has, and the composition may really crystallise or unmix.", "cell": "Number 6 of 6. One cell's values scatter about the glass's.", "atoms_in_the_cell": {"Al": 8, "Hf": 19, "O": 64, "Si": 5, "Ti": 2}, "structure": {"method": "A learned potential's quench, last relaxed in r²SCAN+rVV10 by our DFT code.", "cubic_cell_side_angstrom": 10.616, "positions_angstrom": {"Al": [[1.25, 5.82, 8.36], [4.01, 0.18, 3.76], [9.21, 4.81, 7.31], [1.15, 5.51, 0.68], [2.41, 0.84, 1.54], [10.34, 1.74, 2.6], [8.2, 0.62, 6.69], [6.8, 4.25, 6.15]], "Hf": [[4.6, 1.48, 6.46], [1.93, 3.33, 6.26], [6.1, 5.23, 1.67], [8.75, 7.34, 1.63], [1.1, 0.1, 7.73], [6.34, 8.92, 7.28], [9.89, 10.43, 10.45], [2.82, 3.39, 3.17], [3.59, 7.7, 8.88], [7.3, 1.63, 0.63], [6.88, 9.93, 3.76], [10.01, 9.73, 4.95], [3.96, 5.98, 6.15], [6.63, 6.33, 9.17], [4.85, 3.81, 8.81], [1.5, 6.44, 3.62], [7.67, 6.81, 4.81], [3.9, 8.29, 1.87], [5.92, 2.49, 3.3]], "O": [[10.39, 3.86, 6.2], [2.95, 0.55, 10.56], [2.3, 6.77, 7.31], [1.39, 2.15, 2.06], [8.05, 2.32, 7.09], [1.04, 9.31, 6.13], [9.44, 2.91, 3.56], [2.63, 5.04, 4.79], [4.4, 1.56, 8.48], [7.52, 6.44, 0.36], [3.41, 4.28, 7.2], [3.73, 8.5, 0.01], [9.41, 3.53, 8.84], [0.83, 10.01, 1.07], [6.76, 2.89, 9.54], [2.72, 9.39, 8.03], [8.43, 1.11, 9.45], [0.12, 0.1, 3.35], [6.85, 3.34, 4.66], [1.21, 4.0, 8.26], [6.92, 3.3, 1.63], [7.03, 0.83, 2.47], [2.29, 1.53, 6.96], [3.58, 2.59, 4.98], [4.73, 4.09, 2.78], [2.56, 10.1, 2.81], [9.36, 1.31, 1.17], [4.45, 8.0, 6.82], [5.04, 9.52, 2.99], [9.34, 7.92, 5.79], [10.45, 5.45, 4.09], [8.24, 0.14, 4.99], [4.87, 6.7, 2.14], [10.5, 9.31, 8.77], [4.77, 5.91, 8.24], [5.52, 5.07, 10.37], [3.84, 1.56, 2.58], [5.52, 0.86, 4.56], [10.44, 6.48, 1.34], [6.22, 0.26, 6.96], [1.98, 6.28, 9.89], [5.9, 5.79, 5.56], [10.11, 0.54, 6.56], [7.56, 6.08, 2.94], [7.41, 4.8, 7.95], [5.6, 3.17, 6.94], [8.27, 9.66, 7.54], [3.98, 2.97, 10.41], [8.76, 9.04, 0.54], [6.58, 8.47, 5.31], [0.51, 1.52, 9.28], [5.58, 0.76, 0.15], [2.06, 5.1, 2.18], [8.38, 5.19, 5.76], [2.93, 7.51, 4.76], [0.34, 8.33, 3.65], [3.53, 10.33, 5.42], [5.7, 8.16, 9.05], [7.74, 7.34, 7.74], [10.16, 6.22, 7.99], [8.29, 8.52, 3.34], [1.12, 3.1, 4.37], [1.97, 7.84, 2.1], [0.54, 3.96, 0.12]], "Si": [[10.27, 3.89, 4.53], [4.24, 1.38, 10.1], [0.35, 3.15, 9.38], [1.09, 9.31, 2.55], [8.07, 2.53, 8.67]], "Ti": [[2.85, 8.8, 6.11], [9.39, 8.12, 7.62]]}}, "density": {"method": "The volume that VASP's r²SCAN+rVV10 gave after the learned potential's quench.", "known_error": "It was 4% from the measured density (root mean square) in 45 oxide glasses and dense films.", "g_per_cm3": 6.75}, "thermal_conductivity": {"method": "Calculated by the harmonic theory of Allen and Feldman, in r²SCAN+rVV10 without spin, by our plane-wave PAW DFT code. That relaxed the cell's atoms again at its volume, to 0.003 eV/Å, and found its force constants by perturbation theory, at 500 eV and Γ. They were interpolated to 4×4×4 wavevectors, with the long-ranged forces of the Born charges. A mode's diffusivity sums its couplings to the others by the heat flux, and we gave that sum's delta function a Gaussian's standard deviation of 1.3 meV, which is four spacings of the lower half of the modes. The modes have Bose–Einstein statistics, and the structure is frozen at every temperature. Anharmonicity, the long free paths of sound waves, any electrons' heat and a film's interfaces are left out.", "known_error": "It usually reads low, and it failed its check on films. For about 55 bulk oxide glasses at room temperature, it gave a median 0.8 of the measured value, and 0.65 to 1.1 for eight in ten. About a quarter of those were measured as diffusivities, which we multiplied by our own heat capacities. For 19 oxide and nitride films the median was 0.8 too, but that range was 0.5 to 1.6, and it predicted the changes between one laboratory's films no better than assuming none. In–Zn and In–Ga–Zn oxides read 0.45 to 0.75, and no oxide of Hf or Zr could be checked. Other temperatures are nearly unchecked, and the cold values can be much lower still, as Si₃N₄'s was at 100 K.", "at_300_k_w_per_m_k": 0.768, "along_x_y_and_z_at_300_k_w_per_m_k": [0.778, 0.782, 0.743], "by_temperature_w_per_m_k": {"100 K": 0.346, "150 K": 0.497, "200 K": 0.614, "250 K": 0.702, "300 K": 0.768, "400 K": 0.852, "500 K": 0.901, "600 K": 0.931}}, "dielectric_response": {"method": "Perturbation theory in r²SCAN+rVV10 by our DFT code, on a shifted 2×2×2 mesh, with the ions' part from the harmonic modes at Γ. One soft mode can dominate that part in a cell.", "known_error": "These weren't themselves checked against measurements. In 356 oxide cells both constants were a median 2% above those of a method in VASP, whose static constant erred by about 25% against measured oxides. That one was 1.6 to 1.8 times too high for five of nine films with much La or Zr, and only 0.4 to 0.6 of the four highest measured constants, those of Nb₂O₅, SrTa₂O₆, LaLuO₃ and a bismuth borate.", "electronic_dielectric_constant": 3.72, "static_dielectric_constant": 12.9, "mean_born_charges_e": {"Al": 3.07, "Hf": 4.77, "O": -2.21, "Si": 3.46, "Ti": 4.52}}, "run_times": ["r²SCAN+rVV10 relaxation, perturbation theory with a field and Allen–Feldman sums in our DFT code (98 atoms): 651 s on 16 vCPUs (AMD EPYC)."]}